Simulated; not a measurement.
{"formula": "KCuZrTe2S", "space_group": "Cmcm", "property": "orbital make-up of the electronic states", "method": {"name": "r²SCAN+rVV10, with Löwdin's projections of the states", "program": "our DFT code", "known_error": "In our tests on 61 crystals, our DFT code and VASP agreed within 0.05 eV on a centre and 1 point on a share nine times in ten, but another choice of orbitals often changes a share by 10 to 60% of itself, and typically moves a centre by 0.1 eV, or by 0.3 for an early metal's d and 0.7 for a metal's p."}, "notes": ["Our DFT code projects the states on free atoms' orbitals, made orthogonal by Löwdin's method, and our own script averages over energy, so counts and shares are approximate.", "A shell's centre is the mean energy of the middle 80% of its filled states, over all its element's atoms, and its marks are the means around their 10% and 90% points. Its count includes its share of the bonds, so a formally empty shell has one too.", "Densities of states are of both spins, and are converged to about 5%, except beside narrow peaks and in dips. Those at the Fermi level are averaged over about 0.1 eV, so beside a steep edge they take in its tail.", "The empty d shell of K isn't projected on, though those of Ca, Sr and Ba are. So the other atoms' figures take in part of that weight, and can read up to about a fifth higher than they would beside one of those three.", "The rest of the states lies in shells that aren't named, such as most elements' outer s, or in no orbital, as between the atoms. Most metals' empty p shells aren't projected on, so their neighbours' counts and shares take in part of that weight.", "These states are calculated without spin–orbit coupling, which would split Te 5p.", "The remaining notes are on the crystal's structure and ground state.", "r²SCAN+rVV10 puts Cu's and Ag's filled d levels too high, so such a compound's gap is typically 0.6 to 1.1 eV too narrow, and can close."], "structure": {"cell": {"a": 3.984, "b": 15.178, "c": 10.177}, "sites": [["K", "4c", 0, 0.2765, 0.25], ["Cu", "4c", 0, 0.528, 0.25], ["Zr", "4a", 0, 0, 0], ["Te", "8f", 0, 0.3653, 0.5528], ["S", "4c", 0, 0.9487, 0.25]], "relaxed_in": "r²SCAN+rVV10", "starting_structure": "a calculated one from the Open Quantum Materials Database"}, "values": {"filled_shells": {"K 3p": {"electrons_per_atom": 6.0, "centre_eV": -14.58, "lower_mark_eV": -14.7, "upper_mark_eV": -14.4}, "Cu 3d": {"electrons_per_atom": 9.7, "centre_eV": -2.8, "lower_mark_eV": -4.2, "upper_mark_eV": -1.4}, "Zr 4d": {"electrons_per_atom": 2.8, "centre_eV": -3.37, "lower_mark_eV": null, "upper_mark_eV": -1.3}, "Te 5s": {"electrons_per_atom": 1.8, "centre_eV": -11.36, "lower_mark_eV": -11.8, "upper_mark_eV": -8.9}, "Te 5p": {"electrons_per_atom": 4.7, "centre_eV": -2.84, "lower_mark_eV": -4.6, "upper_mark_eV": -1.0}, "S 3p": {"electrons_per_atom": 4.9, "centre_eV": -4.04, "lower_mark_eV": -5.5, "upper_mark_eV": -1.3}}, "states_at_the_fermi_level_per_eV_per_atom": 0.03, "mean_states_per_eV_per_atom_in_ranges_from_the_fermi_level": {"−1.5 to 0 eV": 0.45, "−0.3 to 0 eV": 0.037, "0 to 0.3 eV": 0.098, "0 to 1.5 eV": 0.41}, "shares_at_the_fermi_level_percent": {"Zr 4d": 54, "Te 5p": 25, "Cu 3d": 8, "S 3p": 6, "the rest": 6}, "states_at_the_fermi_level_per_eV_per_atom_of_its_element": {"Cu 3d": 0.014, "Zr 4d": 0.096, "Te 5s": 0.0, "Te 5p": 0.023, "S 3p": 0.011}}, "ground_state": {"method": "r²SCAN+rVV10", "program": "our DFT code", "energy_above_hull_meV_per_atom": 18, "magnetic_order": "none"}, "notes_on_the_results": {"notes": ["Part of Zr 4d lies far down, among the s bands, which pull its lower mark down to −8.4 eV, so that isn't given as a value.", "Energies are from the Fermi level, and states are counted down to −12 eV, or −17 for K 3p, Zr 4d, Te 5s, Te 5p and S 3p. A shell may have gaps between its marks, so its centre is a mean and needn't be a level. Weight in a distant band can pull a mark far out, and the centre too.", "Within 1.5 eV of the Fermi level the density of states, per eV and atom and averaged over about 0.1 eV, is highest (0.97) at +1.25 eV. Within 1.5 eV of the Fermi level it is lowest (0.019) at −0.05 eV."]}, "run_times": {"this_property": ["Our DFT code, r²SCAN+rVV10 single point with density of states (12 atoms, 324 k-points, 2,023-point k-mesh for the density of states): 2.1 min on 16 vCPUs (Intel Xeon)."]}}